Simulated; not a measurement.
{"formula": "NbVRh", "space_group": "Imma", "property": "electric field gradients and quadrupole couplings", "method": {"name": "r²SCAN", "program": "dft", "known_error": "In our tests on 74 crystals, 83 quadrupole couplings of various elements lay typically 10% from the measured ones, and within 25% four times in five, though small ones can be far off."}, "notes": ["The gradients are for atoms at rest. Vzz is the tensor's principal value of largest size. A coupling is the size of eQVzz/h, for the isotope's tabulated quadrupole moment Q (Stone, IAEA, INDC(NDS)-0833, 2021)."], "caution": "Some of these results are doubtful; see the notes after them.", "structure": {"cell": {"a": 4.916, "b": 5.258, "c": 7.02}, "sites": [["Nb", "4e", 0, 0.25, 0.6189], ["V", "4c", 0.25, 0.25, 0.25], ["Rh", "4a", 0, 0, 0]], "relaxed_in": "r²SCAN", "starting_structure": "a calculated one from the Alexandria database"}, "values": {"sites": {"Nb": {"Vzz_1e21_V_per_m2": 1.05, "asymmetry": 0.43, "Vzz_axis": "along b", "isotope": "93Nb", "quadrupole_coupling_size_MHz": 8.11, "highest_NQR_line_MHz": 1.33}, "V": {"Vzz_1e21_V_per_m2": -1.27, "asymmetry": 0.9, "isotope": "51V", "quadrupole_coupling_size_MHz": 1.6, "highest_NQR_line_MHz": 0.313}, "Rh": {"Vzz_1e21_V_per_m2": 4.84, "asymmetry": 0.24}}}, "ground_state": {"method": "r²SCAN", "program": "dft", "energy_above_hull_meV_per_atom": 25, "magnetic_order": "none"}, "notes_on_the_results": {"notes": ["By Löwdin's projections, Nb's d orbitals hold 4.28 electrons, and dxy + dx²−y² − (dxz + dyz)/2 − dz² is +0.03, with z along the axis of Vzz. These counts move charge from anions to cations, so they compare only between sites with like neighbours, and to about 0.03 electron. A positive imbalance makes Vzz more positive, but uneven p orbitals, which aren't counted, often outweigh it.", "At V and Rh, a coarser mesh of k-points may change the gradient by up to a quarter, or by 0.04 × 10²¹ V/m² where it is small.", "Where the asymmetry is near 1, Vzz's sign and axis say little."]}, "run_times": {"this_property": ["r²SCAN single point with electric field gradients (6 atoms, 4,320 k-points): 16 s on 16 vCPUs (AMD EPYC).", "r²SCAN single point with electric field gradients (6 atoms, 2,025 k-points): 23 s on 4 vCPUs (AMD EPYC).", "r²SCAN single point (6 atoms, 10×10×10 k-mesh): 21 s on 4 vCPUs (AMD EPYC).", "Together these used 7.2 vCPU-minutes."]}}